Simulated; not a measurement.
{"material": "amorphous SiO₂/largely crystalline HfO₂ with an oxide layer of 50% Al and 50% Po", "family": "dipole layers between amorphous silica and largely crystalline hafnia", "design": {"dopant": "Al", "codopant": "Po", "share": 50}, "added_cations_1e14_per_cm2": {"Al": 3.63, "Po": 3.63}, "method": "Learned potentials made this structure. NEP89 quenched the two films, and PET-MAD relaxed them, and then, with every mass set to 25 u, melted the middle of the stack at 5000 K, held it at 3200 K for 4.5 ps, cooled it to 1400 K in 9 ps and then to 100 K, and relaxed it. r²SCAN at 500 eV (PAW, Γ point, dipole correction) then relaxed it for up to 12 steps, towards 0.12 eV/Å. Atoms tagged 0 stayed where the potentials put them, and those tagged 2 moved as one body. The undoped stacks' and crystalline oxides' values were calculated beforehand in the DFT code, with the same PAW files. A threshold shift is the vacuum step of a blank, which is the same stack with a layer of HfO₂, less this stack's.", "check_against_measurements": "This method missed its check: for six elements, differences between mean shifts were 0.32 V off, where 0.25 was allowed and predicting no change gives 0.44. That supports a large change's direction, and not its size. The other quantities are unchecked. Measured with Al alone, in other stacks: +40 mV for each 10¹⁴/cm² (Suarez-Segovia et al., IEEE Electron Device Letters), and +0.12 V for 0.56 nm of its oxide (Zheng et al., IEEE Transactions on Electron Devices, 2022). No measured shift was compared for Po.", "limits": "There is no silicon channel, gate metal or fixed charge, and the layer was put at the interface by hand. The potentials have no explicit long-range electrostatics. PET-MAD's energies favour large dipoles more than r²SCAN's do, so it probably exaggerates differences between layers. The slab's free faces can set its gap. The melt's height is fixed by an assumed volume for each oxide, which the added thickness mostly repeats.", "note": "This is one small glass. Its step scatters from glass to glass by 0.6 to 1.2 V, depending on the layer, so only the mean of many is a prediction. A state's shares are as the DFT code divides it among the atoms, and another division would give other shares.", "zero_of_the_shifts": "The blank only adds HfO₂ to HfO₂, which should shift nothing, yet its vacuum step lies 0.26 ± 0.05 V from that of the stack with no layer, for an unknown cause. So the zero of these shifts is unsure by about that much, and those from the blank were mostly more negative than the measured ones.", "threshold_shift_of_all_cells_V": {"mean": -0.625, "standard_error": 0.078, "cells": 123, "mean_from_the_stack_with_no_layer": -0.358}, "r2SCAN": {"vacuum_step_hafnia_less_silica_eV": -1.781, "slab_gap_eV": 3.404, "highest_filled_state_shares": {"O": 0.88, "Si": 0.01, "Hf": 0.03, "Po": 0.08, "Al": 0.0}, "lowest_empty_state_shares": {"O": 0.46, "Si": 0.01, "Hf": 0.07, "Po": 0.45, "Al": 0.01}, "threshold_shift_V": 0.164, "largest_force_left_eV_per_angstrom": 0.038, "dopants": {"Al": {"effective_coordination_number": 4.35, "oxygen_bond_angstrom": 1.808, "share_of_its_oxygens_on_Si": 0.41, "share_of_its_oxygens_on_Hf": 0.47}, "Po": {"effective_coordination_number": 3.3, "oxygen_bond_angstrom": 2.057, "share_of_its_oxygens_on_Si": 0.23, "share_of_its_oxygens_on_Hf": 0.54}}, "Si_O_Si_bridges": 42, "oxygens_on_one_Si": 12, "O_O_bonds": 0}, "structure_from_the_learned_potentials": {"cell_angstrom": [10.5, 10.5, 29.0], "elements": "O O O O Si O Si O O O O O Si O O Si Si Si O Si Si O O O Si O Si O O Si O O O Si O O O O O Si Si O O Si O O O O O Si Si O O O O O O Si Si O Si O O O Si Si O O Si O O Si O O Hf Hf O O O O O O O O O Hf Hf O Hf O Hf Hf Hf Hf O O Hf O Hf O O O O O O O O Hf Hf O Hf Hf Hf O O O Hf O O O O O O Hf O Hf O O O O O O Hf Hf O O O Hf O O O O Hf Hf O O O O Po O Po O Po Al Al O O O O Po O Al O Al O O", "tags": "1011000011011110101110010000111011011111000100010111010000001110010100101121121211222112121112222122121112122222112222212112111112122121111222121111111111111111111111", "positions_angstrom": [[2.722, 7.319, 10.501], [8.443, 6.073, 7.804], [8.214, 9.172, 12.539], [7.28, 6.587, 17.527], [9.724, 2.888, 8.286], [2.887, 0.908, 7.99], [4.263, 3.494, 6.958], [10.034, 6.24, 5.794], [0.957, 9.245, 9.985], [2.716, 9.398, 12.052], [4.219, 4.968, 6.291], [9.783, 6.427, 10.345], [3.496, 1.792, 9.21], [4.812, 5.697, 10.28], [0.72, 5.323, 12.404], [7.697, 0.242, 5.815], [2.425, 0.228, 15.733], [8.454, 5.959, 6.171], [6.554, 7.359, 11.453], [1.901, 3.545, 11.045], [7.736, 10.266, 11.472], [3.634, 6.554, 8.153], [2.22, 6.694, 5.988], [6.38, 5.004, 12.321], [1.938, 1.7, 6.904], [7.77, 4.581, 5.581], [6.352, 8.117, 6.075], [4.83, 7.526, 5.931], [7.465, 5.257, 9.959], [6.826, 3.462, 12.355], [5.18, 8.715, 16.54], [3.028, 2.708, 6.202], [8.93, 8.713, 8.864], [8.924, 5.554, 9.271], [8.655, 2.882, 7.098], [9.134, 2.061, 9.529], [7.162, 9.958, 9.953], [5.144, 1.933, 16.346], [2.433, 2.184, 10.328], [9.41, 2.296, 11.119], [7.491, 9.409, 8.458], [9.236, 10.458, 5.372], [0.541, 7.594, 7.889], [1.788, 8.468, 11.158], [6.641, 9.567, 5.343], [3.904, 3.24, 8.55], [10.012, 4.357, 8.92], [8.369, 3.25, 11.94], [6.643, 8.289, 7.658], [3.335, 6.046, 9.699], [6.285, 5.878, 10.929], [6.362, 0.381, 12.085], [7.672, 0.173, 7.449], [0.628, 7.846, 12.098], [0.144, 10.117, 7.656], [0.609, 8.67, 5.488], [5.844, 3.1, 6.787], [0.024, 8.908, 8.737], [0.727, 7.261, 6.289], [7.322, 1.73, 5.263], [10.2, 6.518, 11.938], [9.017, 0.798, 11.629], [2.274, 4.822, 10.025], [1.306, 0.767, 5.732], [0.179, 10.134, 6.026], [5.185, 1.278, 11.438], [0.671, 2.4, 7.704], [0.36, 2.973, 11.33], [3.73, 6.478, 6.555], [7.495, 7.1, 5.529], [4.658, 0.928, 9.941], [7.357, 3.101, 6.17], [7.528, 5.481, 19.799], [2.191, 1.798, 19.406], [7.368, 7.121, 23.309], [1.227, 3.679, 19.68], [3.951, 0.022, 14.995], [8.516, 1.872, 23.737], [4.867, 3.872, 18.221], [8.842, 3.623, 21.924], [2.416, 3.9, 17.819], [10.296, 8.876, 20.202], [3.266, 5.368, 23.734], [0.868, 3.619, 21.731], [0.829, 8.871, 23.689], [0.836, 0.073, 19.635], [0.889, 3.552, 16.375], [8.517, 8.87, 23.737], [6.392, 3.649, 19.557], [6.117, 3.624, 21.724], [3.577, 8.604, 18.1], [3.791, 2.142, 18.123], [0.939, 7.231, 19.604], [7.368, 3.622, 23.31], [3.272, 8.875, 23.733], [6.076, 8.873, 23.678], [4.708, 8.874, 22.204], [9.854, 9.007, 15.77], [9.96, 8.872, 22.215], [3.271, 1.872, 23.733], [2.354, 1.651, 16.544], [3.587, 3.622, 21.916], [4.7, 0.13, 17.986], [6.928, 7.665, 14.491], [7.377, 1.53, 19.33], [3.592, 7.122, 21.924], [7.825, 3.659, 18.071], [4.707, 1.874, 22.203], [7.371, 0.12, 23.31], [0.827, 1.873, 23.692], [9.959, 1.873, 22.216], [2.121, 3.62, 23.314], [6.117, 10.464, 19.618], [9.776, 1.998, 16.165], [8.84, 7.125, 21.919], [6.071, 5.372, 23.681], [2.121, 7.122, 23.314], [6.118, 7.12, 21.722], [0.87, 7.124, 21.73], [5.01, 5.33, 20.147], [3.591, 0.124, 21.917], [9.978, 7.195, 18.208], [2.196, 9.052, 19.497], [2.126, 0.121, 23.315], [7.251, 0.152, 16.065], [6.3, 7.11, 19.522], [8.929, 6.505, 12.877], [10.161, 1.923, 20.108], [4.928, 1.937, 19.976], [0.823, 5.376, 23.682], [4.632, 4.867, 15.059], [8.514, 5.374, 23.733], [4.705, 5.371, 22.206], [9.076, 1.899, 18.294], [6.075, 1.874, 23.677], [2.315, 5.434, 19.818], [10.114, 0.233, 18.133], [8.998, 5.375, 18.292], [7.232, 8.884, 19.356], [8.844, 0.122, 21.924], [0.87, 0.121, 21.734], [6.119, 0.121, 21.724], [0.542, 7.415, 16.396], [9.955, 5.375, 22.209], [10.344, 3.554, 18.213], [1.886, 4.123, 14.819], [10.255, 5.353, 20.014], [6.505, 2.881, 13.862], [9.038, 0.189, 15.072], [1.608, 0.312, 14.338], [5.909, 6.829, 15.971], [2.797, 3.764, 12.386], [4.552, 2.937, 14.581], [3.014, 0.046, 13.265], [3.77, 5.249, 18.782], [4.79, 8.766, 19.977], [4.586, 6.772, 18.181], [2.039, 7.17, 17.784], [2.223, 9.47, 16.717], [2.434, 5.599, 13.507], [10.371, 5.358, 16.47], [5.433, 0.05, 16.203], [1.543, 6.945, 14.831], [7.582, 7.583, 12.856], [4.031, 1.252, 12.565], [5.826, 2.758, 11.292]]}, "structure_after_r2SCAN": {"cell_angstrom": [10.5, 10.5, 29.0], "elements": "O O O O Si O Si O O O O O Si O O Si Si Si O Si Si O O O Si O Si O O Si O O O Si O O O O O Si Si O O Si O O O O O Si Si O O O O O O Si Si O Si O O O Si Si O O Si O O Si O O Hf Hf O O O O O O O O O Hf Hf O Hf O Hf Hf Hf Hf O O Hf O Hf O O O O O O O O Hf Hf O Hf Hf Hf O O O Hf O O O O O O Hf O Hf O O O O O O Hf Hf O O O Hf O O O O Hf Hf O O O O Po O Po O Po Al Al O O O O Po O Al O Al O O", "tags": "1011000011011110101110010000111011011111000100010111010000001110010100101121121211222112121112222122121112122222112222212112111112122121111222121111111111111111111111", "positions_angstrom": [[2.686, 7.232, 10.496], [8.443, 6.073, 7.804], [8.029, 9.19, 12.581], [6.631, 6.569, 17.293], [9.724, 2.888, 8.286], [2.887, 0.908, 7.99], [4.263, 3.494, 6.958], [10.034, 6.24, 5.794], [0.97, 9.229, 9.977], [2.733, 9.3, 12.006], [4.219, 4.968, 6.291], [9.644, 6.461, 10.331], [3.485, 1.798, 9.195], [4.775, 5.608, 10.27], [0.538, 5.269, 12.291], [7.697, 0.242, 5.815], [1.958, 0.261, 15.453], [8.454, 5.959, 6.171], [6.545, 7.328, 11.317], [1.84, 3.509, 11.01], [7.667, 10.267, 11.444], [3.634, 6.554, 8.153], [2.22, 6.694, 5.988], [6.401, 5.036, 12.312], [1.938, 1.7, 6.904], [7.77, 4.581, 5.581], [6.352, 8.117, 6.075], [4.83, 7.526, 5.931], [7.424, 5.15, 9.913], [6.756, 3.47, 12.386], [4.693, 8.748, 16.391], [3.028, 2.708, 6.202], [8.93, 8.743, 8.898], [8.882, 5.519, 9.253], [8.655, 2.882, 7.098], [9.086, 2.074, 9.522], [7.098, 9.94, 9.947], [4.669, 1.949, 16.202], [2.4, 2.15, 10.307], [9.356, 2.252, 11.116], [7.491, 9.409, 8.458], [9.236, 10.458, 5.372], [0.541, 7.594, 7.889], [1.771, 8.4, 11.122], [6.641, 9.567, 5.343], [3.904, 3.24, 8.55], [10.012, 4.357, 8.92], [8.29, 3.157, 11.979], [6.643, 8.289, 7.658], [3.31, 5.986, 9.671], [6.262, 5.827, 10.866], [6.344, 0.48, 12.069], [7.672, 0.173, 7.449], [0.595, 7.802, 12.057], [0.144, 10.117, 7.656], [0.609, 8.67, 5.488], [5.844, 3.1, 6.787], [0.024, 8.908, 8.737], [0.727, 7.261, 6.289], [7.322, 1.73, 5.263], [10.088, 6.531, 11.905], [8.994, 0.734, 11.596], [2.228, 4.772, 9.983], [1.306, 0.767, 5.732], [0.179, 10.134, 6.026], [5.134, 1.314, 11.407], [0.671, 2.4, 7.704], [0.314, 2.902, 11.321], [3.73, 6.478, 6.555], [7.495, 7.1, 5.529], [4.665, 0.946, 9.906], [7.357, 3.101, 6.17], [6.84, 5.447, 19.542], [1.502, 1.786, 19.136], [6.662, 7.097, 23.041], [0.542, 3.675, 19.423], [3.543, 0.055, 14.83], [7.81, 1.848, 23.468], [4.205, 3.868, 17.962], [8.136, 3.599, 21.656], [1.77, 3.9, 17.611], [9.598, 8.86, 19.915], [2.56, 5.344, 23.466], [0.163, 3.595, 21.463], [0.124, 8.847, 23.421], [0.14, 0.057, 19.361], [0.283, 3.499, 16.107], [7.812, 8.846, 23.469], [5.709, 3.625, 19.301], [5.411, 3.6, 21.456], [2.922, 8.598, 17.839], [3.146, 2.133, 17.898], [0.245, 7.23, 19.327], [6.663, 3.598, 23.042], [2.566, 8.851, 23.465], [5.37, 8.849, 23.41], [4.002, 8.85, 21.935], [9.33, 8.933, 15.497], [9.254, 8.848, 21.946], [2.565, 1.848, 23.464], [1.809, 1.667, 16.27], [2.882, 3.598, 21.648], [4.057, 0.136, 17.776], [6.613, 7.621, 14.367], [6.705, 1.491, 19.04], [2.886, 7.098, 21.656], [7.149, 3.631, 17.806], [4.002, 1.85, 21.935], [6.666, 0.096, 23.042], [0.121, 1.849, 23.423], [9.253, 1.849, 21.948], [1.415, 3.596, 23.045], [5.467, 10.431, 19.382], [9.241, 1.986, 15.87], [8.135, 7.101, 21.65], [5.365, 5.349, 23.413], [1.415, 7.098, 23.046], [5.412, 7.096, 21.454], [0.164, 7.101, 21.462], [4.31, 5.313, 19.879], [2.885, 0.1, 21.648], [9.319, 7.114, 17.911], [1.514, 9.061, 19.212], [1.42, 0.097, 23.047], [6.76, 0.169, 15.913], [5.601, 7.084, 19.274], [8.866, 6.598, 12.914], [9.448, 1.896, 19.822], [4.257, 1.934, 19.73], [0.118, 5.352, 23.414], [4.238, 4.865, 14.851], [7.808, 5.35, 23.465], [3.999, 5.347, 21.937], [8.406, 1.884, 17.998], [5.369, 1.851, 23.409], [1.618, 5.441, 19.56], [9.459, 0.223, 17.816], [8.312, 5.334, 18.054], [6.564, 8.839, 19.148], [8.138, 0.098, 21.656], [0.164, 0.097, 21.466], [5.413, 0.097, 21.456], [-0.104, 7.263, 16.089], [9.249, 5.351, 21.941], [9.689, 3.545, 17.927], [1.477, 4.083, 14.691], [9.55, 5.317, 19.759], [6.342, 2.935, 13.89], [8.505, 0.121, 14.878], [1.282, 0.359, 13.988], [5.372, 6.898, 15.725], [2.708, 3.754, 12.362], [4.324, 2.93, 14.399], [2.81, 0.073, 13.106], [3.07, 5.235, 18.504], [4.11, 8.742, 19.712], [3.9, 6.75, 17.897], [1.349, 7.191, 17.53], [1.729, 9.518, 16.428], [2.17, 5.552, 13.497], [9.727, 5.287, 16.118], [4.937, 0.068, 16.078], [1.24, 6.901, 14.748], [7.431, 7.559, 12.812], [3.94, 1.226, 12.482], [5.704, 2.827, 11.327]]}, "run_times": ["melt and quench of 2 cells with the learned potential PET-MAD, 64 runs (166 atoms): 2,505 to 5,119 s each on 4 vCPUs (AMD EPYC, Intel Xeon).", "r²SCAN relaxation, 127 runs (166 atoms): 404 to 3,787 s each on 16 vCPUs (AMD EPYC, Intel Xeon).", "HSE06 single point, 4 runs (166 atoms): 652 to 1,815 s each on 16 vCPUs (AMD EPYC, Intel Xeon)."]}